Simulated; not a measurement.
{"material": "amorphous Sb₄₂As₁₁Se₄₇", "nominal_atomic_percent": {"As": 11.0, "Sb": 42.0, "Se": 47.0}, "how_its_cells_were_made": "A learned potential (a NEP) cooled 6 melts of about 100 atoms (starting temperature 1200 K) at 0.7 K/ps, under 0.3 GPa, and another, PET-MAD, annealed them. VASP, in r²SCAN+rVV10 without spin, then relaxed each glass's atoms and volume at 0 K. The melts were cooled under a load, which was chosen to bring six trial glasses near their measured densities. So fast a quench leaves more disorder than a real glass has, and the composition may really crystallise or unmix.", "cell": "Number 5 of 6. One cell's values scatter about the glass's.", "atoms_in_the_cell": {"As": 11, "Sb": 41, "Se": 46}, "structure": {"method": "A learned potential's quench, last relaxed in r²SCAN+rVV10 by our DFT code.", "cubic_cell_side_angstrom": 14.308, "positions_angstrom": {"As": [[8.4, 10.72, 4.26], [2.8, 1.7, 7.04], [0.78, 0.48, 6.48], [3.91, 5.81, 4.04], [1.77, 14.29, 4.28], [6.09, 6.87, 3.58], [11.33, 10.29, 6.59], [13.59, 7.38, 5.54], [5.71, 0.57, 4.95], [3.13, 7.46, 5.69], [13.34, 8.99, 7.37]], "Sb": [[0.67, 13.66, 1.21], [4.59, 7.09, 7.91], [13.51, 2.49, 5.6], [2.21, 3.06, 0.97], [9.92, 9.32, 9.43], [11.5, 14.0, 10.14], [12.93, 12.21, 5.59], [3.05, 12.64, 8.67], [5.15, 0.06, 7.57], [11.25, 7.9, 14.0], [11.53, 6.9, 9.26], [3.48, 4.66, 11.93], [6.2, 10.91, 9.46], [1.77, 10.24, 4.33], [3.53, 2.05, 4.45], [3.32, 8.59, 11.08], [8.27, 11.46, 12.3], [10.92, 12.07, 13.25], [6.12, 10.36, 5.68], [2.12, 0.61, 11.97], [6.34, 0.09, 1.54], [12.68, 1.92, 13.57], [6.65, 6.14, 1.08], [13.95, 6.54, 10.79], [9.73, 5.23, 11.03], [10.25, 2.76, 7.82], [1.86, 3.19, 9.09], [1.18, 5.83, 6.66], [10.56, 9.11, 4.29], [3.66, 8.02, 0.72], [12.01, 10.45, 11.05], [7.36, 10.26, 1.8], [11.59, 5.86, 6.49], [9.77, 4.43, 0.92], [13.49, 5.05, 1.62], [6.39, 3.98, 9.7], [7.21, 2.76, 5.64], [3.46, 11.53, 13.43], [8.84, 1.45, 12.5], [13.7, 8.77, 12.62], [9.05, 13.65, 4.6]], "Se": [[8.68, 13.45, 2.01], [9.11, 12.69, 10.13], [1.33, 7.65, 9.2], [12.44, 4.57, 13.52], [10.97, 3.02, 10.4], [13.8, 11.01, 3.44], [11.43, 13.29, 3.73], [5.18, 12.12, 1.78], [11.23, 0.3, 7.66], [9.57, 7.04, 5.44], [7.8, 1.77, 8.05], [1.05, 2.83, 12.92], [13.15, 7.6, 1.58], [4.47, 3.82, 14.21], [13.24, 12.14, 9.57], [13.51, 1.5, 1.71], [13.52, 3.54, 7.93], [10.14, 1.81, 0.48], [6.84, 8.34, 7.17], [7.69, 3.72, 12.5], [2.24, 6.6, 2.45], [2.15, 7.07, 13.01], [6.84, 14.2, 13.26], [0.07, 13.36, 13.02], [2.12, 10.12, 0.95], [3.14, 12.45, 4.97], [4.92, 12.93, 10.55], [11.39, 4.3, 2.95], [11.18, 10.31, 0.77], [7.55, 3.96, 2.23], [4.05, 2.26, 10.55], [7.1, 12.25, 7.36], [5.54, 6.05, 11.23], [1.87, 10.7, 11.43], [4.97, 4.58, 7.47], [8.36, 5.56, 8.86], [9.49, 2.04, 4.68], [4.0, 10.28, 8.2], [5.19, 9.68, 12.92], [5.24, 9.05, 3.01], [0.81, 4.22, 4.47], [0.93, 10.46, 6.84], [3.02, 0.57, 0.99], [8.93, 8.83, 11.82], [0.54, 1.08, 9.94], [8.68, 7.69, 1.63]]}}, "density": {"method": "The volume that VASP's r²SCAN+rVV10 gave after the learned potential's quench.", "known_error": "It was about 4% under the measured density in 32 chalcogenide glasses and films.", "g_per_cm3": 5.36}, "thermal_conductivity": {"method": "Calculated by the harmonic theory of Allen and Feldman, in r²SCAN+rVV10 without spin, by our plane-wave PAW DFT code. That relaxed the cell's atoms again at its volume, to 0.003 eV/Å, and found its force constants by perturbation theory, at 300 eV and Γ. They were interpolated to 4×4×4 wavevectors, with the long-ranged forces of the Born charges. A mode's diffusivity sums its couplings to the others by the heat flux, and we gave that sum's delta function a Gaussian's standard deviation of 0.34 meV, which is four spacings of the lower half of the modes. The modes have Bose–Einstein statistics, and the structure is frozen at every temperature. Anharmonicity, the long free paths of sound waves, any electrons' heat and a film's interfaces are left out.", "known_error": "It usually reads low, and it failed its check on changes. For about 35 chalcogenide glasses and films at room temperature, it gave a median of about 0.75 of the measured value, and 0.6 to 1.15 for eight in ten. Most bulk selenides read about 0.7, as did Ge₂Sb₂Te₅, the best-measured film, while one laboratory's films and two Te-rich glasses mostly read high. It followed the changes among bulk Ge–Ga–Se glasses, but among like tellurides it did worse than assuming none. Other temperatures are unchecked, and many such glasses soften or crystallise below 600 K.", "at_300_k_w_per_m_k": 0.168, "along_x_y_and_z_at_300_k_w_per_m_k": [0.178, 0.171, 0.155], "by_temperature_w_per_m_k": {"100 K": 0.152, "150 K": 0.161, "200 K": 0.165, "250 K": 0.167, "300 K": 0.168, "400 K": 0.169, "500 K": 0.17, "600 K": 0.17}}, "dielectric_response": {"method": "Perturbation theory in r²SCAN+rVV10 by our DFT code, on one shifted k-point, with the ions' part from the harmonic modes at Γ. One soft mode can dominate that part in a cell.", "known_error": "These weren't checked against measurements, and defect levels in a quenched cell's gap can inflate them. In 99 chalcogenide cells the electronic constant was a median 6% above that of a method in VASP, and the static one 9%. In this cell, the program warned that the k-points may be too few for this response.", "electronic_dielectric_constant": 12.8, "static_dielectric_constant": 31.4, "mean_born_charges_e": {"As": -0.33, "Sb": 2.68, "Se": -2.31}}, "run_times": ["r²SCAN+rVV10 relaxation, perturbation theory with a field and Allen–Feldman sums in our DFT code (98 atoms): 1,100 s on 16 vCPUs (AMD EPYC)."]}